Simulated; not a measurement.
{"formula": "Sr2Ag3ZnSn4", "space_group": "P-4m2", "property": "plasma frequency and Fermi velocity", "method": {"name": "r²SCAN", "program": "The DFT code and BoltzTraP2 26.3.1", "known_error": "In our tests on 28 metals, its plasma frequencies missed the measured ones by 13% in the median and were mostly too high, most of all in the magnets Fe and FeSn, at 1.7 and 2.6 times the measured."}, "notes": ["BoltzTraP2 interpolated the bands from 1350 irreducible k-points. The sums over the Fermi surface are at 300 K, without spin–orbit coupling. The plasma frequency is Drude's, unscreened. All electrons are taken to have one mean free path λ, which isn't calculated. Correlations that make electrons heavier are left out."], "structure": {"cell": {"a": 4.592, "c": 11.932}, "sites": [["Sr", "2g", 0, 0.5, 0.2421], ["Ag", "1a", 0, 0, 0], ["Ag", "2g", 0, 0.5, 0.6428], ["Zn", "1b", 0.5, 0.5, 0], ["Sn", "1c", 0.5, 0.5, 0.5], ["Sn", "1d", 0, 0, 0.5], ["Sn", "2g", 0, 0.5, 0.8698]], "relaxed_in": "r²SCAN", "starting_structure": "a calculated one from the Alexandria database"}, "values": {"plasma_frequency_eV": 4.7, "rms_fermi_velocity_1e5_m_per_s": 8.07, "resistivity_times_mean_free_path_1e-16_ohm_m2": 18.6, "lowest_plasma_frequency_eV": 3.41, "highest_plasma_frequency_eV": 5.23, "resistivity_times_mean_free_path_along_best_axis_1e-16_ohm_m2": 15.1, "resistivity_times_mean_free_path_along_worst_axis_1e-16_ohm_m2": 34.6}, "ground_state": {"method": "r²SCAN", "program": "dft", "energy_above_hull_meV_per_atom": 8, "magnetic_order": "none"}, "notes_on_the_results": {"notes": ["The plasma frequency is 5.23 eV in the ab plane and 3.41 along c, with a root mean square of 4.70. On their own k-mesh, these sums have 0.33 states per eV and atom at the Fermi level.", "The resistivity times λ is 15.1 × 10⁻¹⁶ Ω m² in the ab plane and 34.6 along c, with a harmonic mean of 18.6."]}, "run_times": {"this_property": ["r²SCAN single point with band energies (10 atoms, 196 k-points, bands at 40 k-points): 29 s on 4 vCPUs (AMD EPYC).", "r²SCAN single point with band energies, 8 runs (10 atoms, 196 k-points): from 15 s (bands at 92 k-points) to 67 s (bands at 1,350 k-points) on 16 vCPUs (AMD EPYC), summing to 4.8 min.", "BoltzTraP2, band interpolation and Boltzmann transport, 5 runs (10 atoms): from 5 s (5 bands, 40 irreducible k-points) to 16 s (6 bands, 1,350 irreducible k-points) on 4 vCPUs (AMD EPYC), summing to 43 s.", "Together these used 82 vCPU-minutes."]}}